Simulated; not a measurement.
{"formula": "HfTiP", "space_group": "P-62m", "property": "surface energy and work function", "of": {"face": "(0 0 0 1)", "terminations": ["Hf3P, with Ti3P2 at 1.81 Å beneath it as cut", "Ti3P2, with Hf3P at 1.81 Å beneath it as cut"]}, "method": {"name": "r²SCAN on a slab", "program": "dft", "known_error": "In our r²SCAN tests, work functions were 0.2 eV too low on average and up to 0.7 (37 faces of 16 crystals), and five elements' mean surface energies within 21% of measurement; compounds' are untested."}, "notes": ["The surface stress is rough: in our test on one face of a metal, it went from 0.8 to 1.9 N/m with the mesh and the thickness.", "The cut breaks 22.7 Hf–Ti (2.95 to 3.02 Å), 15.1 Hf–P (2.74 Å), 7.6 Hf–Hf (3.62 Å) and 7.6 Ti–P (2.47 Å) bonds per nm², for the two new faces together.", "The slab's two sides differ, so its energy and stress are their means, and any pair of numbers is in the order of the terminations.", "The slab is bare and stoichiometric. A learned potential (PET-OMat) chose its cut and starting positions, from which r²SCAN relaxed it, with its middle held. A reconstruction may have been missed, and no other thickness was tried.", "The values leave out spin–orbit coupling."], "caution": "The crystal's structure or ground state is in some doubt; see the notes after the results.", "values": {"mean_surface_energy_J_per_m2": 2.21, "work_function_eV": [3.9, 3.73], "mean_tensile_surface_stress_averaged_over_directions_N_per_m": 2.7, "outer_atoms_move_out_from_slab_middle_A": [{"Hf": -0.09, "P": 0.03}, {"Ti": 0.0, "P": -0.04}]}, "structure": {"cell": {"a": 6.773, "c": 3.622}, "sites": [["Hf", "3f", 0.409, 0, 0], ["Ti", "3g", 0.7526, 0, 0.5], ["P", "1a", 0, 0, 0], ["P", "2d", "1/3", "2/3", 0.5]], "relaxed_in": "r²SCAN", "starting_structure": "a calculated one from the Alexandria database", "slab": {"atoms": 27, "thickness_A": 10.9, "surface_cell": {"a": 6.77, "b": 6.77, "gamma": 120.0}}}, "ground_state": {"method": "r²SCAN", "program": "dft", "energy_above_hull_meV_per_atom": 35, "magnetic_order": "none"}, "notes_on_the_results": {"notes": ["The remaining notes are on the crystal's structure and ground state.", "The crystal lies 35 meV per atom above another structure of this formula, one from OQMD in space group Pnma."]}, "run_times": {"this_property": ["The learned potential PET-OMat, first guess at the structure, which DFT may not use (9 atoms): 7 s on 4 vCPUs (Intel Xeon).", "The learned potential PET-OMat, screening and relaxations of candidate slabs, 4 runs (at most 112 atoms): from 36 s (1 face) to 3.5 min (10 faces) on 16 vCPUs (AMD EPYC), summing to 6.0 min.", "r²SCAN relaxation in a fixed cell, 4 runs (cell with vacuum): from 20 s (27 atoms, 36 k-points, 6 steps) to 92 s (36 atoms, 40 k-points, 9 steps) on 16 vCPUs (AMD EPYC), summing to 3.8 min.", "r²SCAN single point, 4 runs (cell with vacuum): from 15 s (27 atoms, 64 k-points) to 49 s (36 atoms, 75 k-points) on 16 vCPUs (AMD EPYC), summing to 2.5 min.", "r²SCAN single point, 3 runs (9 atoms): from 37 s (1,152 k-points) to 2.4 min (1,440 k-points) on 4 vCPUs (Intel Xeon), summing to 4.7 min.", "Together these used 3.6 vCPU-hours.", "These runs were for 4 cuts of its faces together."]}}